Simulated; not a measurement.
{"formula": "Nb2NiRuSn2", "space_group": "I-42d", "property": "electronic permittivity and Born charges", "method": {"name": "HSE06 perturbation theory, with the ions held, on the structure from r²SCAN", "program": "dft", "known_error": "In our tests of HSE06 on 19 crystals without moments, the electronic permittivity was typically 2% from the measured one, and at worst 35% too low."}, "notes": ["The structure's stability wasn't tested in HSE06.", "The values leave out spin–orbit coupling.", "The remaining notes are on the crystal's structure and ground state.", "In an intermetallic compound, boride, carbide or silicide of a transition metal, the gap in r²SCAN can be too wide as well as too narrow."], "caution": "Some of these results are doubtful; see the notes after them.", "values": {"electronic_permittivity": null, "refractive_index": null, "principal_refractive_indices": null, "birefringence": null, "reflectance_below_the_gap": null, "electronic_polarisability_Å3_per_formula_unit": null, "electronic_permittivity_tensor": null, "born_charges_e": null}, "structure": {"cell": {"a": 6.085, "c": 12.134}, "sites": [["Nb", "8d", 0.2532, 0.25, 0.125], ["Ni", "4a", 0, 0, 0], ["Ru", "4b", 0, 0, 0.5], ["Sn", "8d", 0.7626, 0.25, 0.125]], "relaxed_in": "r²SCAN", "starting_structure": "a calculated one from the Open Quantum Materials Database"}, "ground_state": {"method": "r²SCAN", "program": "dft", "energy_above_hull_meV_per_atom": 0, "magnetic_order": "none"}, "notes_on_the_results": {"notes": ["Those differ slightly, which adds to the error of any difference between the runs, and can by itself fail a check.", "The numbers that follow are only as calculated, and are too unsure to count as results. The response to a field didn't converge with the k-points of our usual mesh, and no finer one was run.", "Electronic permittivity ε∞, with the ions held: 21.11 in the plane of a and b and 21.25 along c, with a mean of 21.16. Well below the gap and above the vibrations, the mean gives a refractive index of 4.600, and the birefringence is 0.015, with the higher index for a field along c.", "Born charges in e, as means over directions: Nb +4.47 (principal values +3.96, +4.26 and +5.19), Ni −4.34, Ru −7.45, Sn +1.42.", "Where the gap without exact exchange is narrow or closed, as it is here, HSE06's electronic permittivity can be far off."]}, "run_times": {"this_property": ["HSE06 single point (12 atoms, 32 k-points): 22 s on 16 vCPUs (Intel Xeon).", "HSE06 DFPT permittivity and Born charges with their ground state (12 atoms, 32 k-points): 19 min on 16 vCPUs (Intel Xeon).", "r²SCAN DFPT permittivity and Born charges with their ground state (12 atoms, 32 k-points): 4.8 min on 4 vCPUs (Intel Xeon).", "r²SCAN DFPT permittivity and Born charges with their ground state (12 atoms, 200 k-points, further k-points of its own for the field's response): 36 s on 16 vCPUs (AMD EPYC).", "Together these used 5.6 vCPU-hours."]}}